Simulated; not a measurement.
{"fragment": "Al(C2H5)3", "formula": "AlC6H15", "covered_by": "Al*, 19 in the cell, or 16.4 a nm²", "face": "Al₃Sc(111)", "about": "Part of a network of reactions for the thermal atomic layer deposition of Al3Sc on itself. The slab was cut from the crystal at rev-vdW-DF2's lattice (a = 4.094 Å), and is 7.3 Å thick, with its lowest 50% of atoms held and Al and Sc outermost. In rev-vdW-DF2 it had the lowest surface energy of 9 endings of 5 low-index faces that aren't polar, each in its smallest cell, at chemical potentials midway between those of the film's equilibria with its two neighbouring solids. In rev-vdW-DF2's tests of this slab with Cl, CO and an adatom, a finer k-mesh than the energies' moved an energy of adsorption by up to 0.03 eV (2.3%), a wider cell (where the site was the same) by 0.04 eV (2.8%), and more held layers by 0.11 eV (7.6%), where the percentages are of those energies' mean size.", "method": "Plane-wave PAW DFT in our DFT code. rev-vdW-DF2 made the structures and vibrations, from starts that learned potentials proposed, and r²SCAN+rVV10, optB88-vdW and RPBE are single points on those structures. optB88-vdW is close kin to rev-vdW-DF2, so their agreement shows little. RPBE has no dispersion, so it binds large fragments too weakly, to the slab and to each other. A star marks what is adsorbed. Energies are electronic, with no zero-point energy unless they say so. PET-MAD ran with D3 dispersion. The slab is Al48Sc16, with its lowest 32 atoms held, in a cell of 1.16 nm² by 27.5 Å, with a dipole correction. Its k-mesh is 2×2 shifted for structures and 3×3 shifted for energies, which are extrapolated from a Gaussian smearing of 0.2 eV. Each energy had a search for lower electronic states. rev-vdW-DF2's also tested for a magnet, and the other methods have spin only where it found one. In a bond or a structure the slab's atoms are marked (s) and the layer's (l), and z is from the slab's highest atom under the layer alone. Atoms count as bonded within 1.22 times the sum of their covalent radii plus 0.1 Å, and hollows of different stacking aren't told apart. Wavenumbers are with the slab held still, so by the reduced mass the stretch of a bond to one of its atoms is too low, by up to about half where that atom is much the lighter. The layer is held still too, so the stretch of a heavy atom's bond to one of its light atoms can be several times too low. The layer serves as the surface. Its atoms stay near their places in the lowest arrangement found in which all touch the slab, and none of the slab's moves by over about 1.8 Å. Each energy is taken against that layer alone. Whatever the equation names is added to the whole layer. Whether such a layer would form, or last at a process's temperature, isn't tested here.", "the_layer_alone_in_rev-vdW-DF2": {"copies_by_their_bonds": {"Al to 2 Al and 1 Sc": 5, "Al to 1 Al": 5, "Al to 1 Al and 1 Sc": 4, "Al to 1 Sc": 2, "Al to 3 Al": 2, "Al to 2 Al": 1}, "contacts_of_bonding_length_between_copies": {"Al–Al": 57}}, "known_errors": ["Against 9 binding energies of H, O and small molecules on Ru, Rh and Ir, derived from measurements, the mean absolute error was 0.33 eV (29% of the mean size) in rev-vdW-DF2, 0.49 (43%) in r²SCAN+rVV10, 0.33 (29%) in optB88-vdW and 0.29 (25%) in RPBE. In rev-vdW-DF2, all of them were too strong. RPBE's error is mostly that of NH₃ and two alkanes, which it binds too weakly or not at all. In rev-vdW-DF2, 7 differences between them of over 0.2 eV (0.61 on average) were 25% off, and 100% had the right sign. So rev-vdW-DF2 missed our pass mark (0.2 eV and 25%, with differences under 50% off and 85% right in sign). Trends between faces are barely tested. No measured case had a halogen, a precursor or a large ligand, or was on Mo or a compound.", "In all 26 whole reactions that were checked against tabulated enthalpies (of metal halides, carbonyls and RuO₄), all four methods put the way from the gaseous precursor to the film too far uphill, by a mean 1.6 to 1.9 eV a molecule (47% to 57% of the mean size). Their spread doesn't show this error, and how it's shared among the steps is unknown.", "That check is of clean faces. Among spectators only two values were checked, water's binding among O on Ru and CO's barrier to burning among O on Rh (with 0.44 of a layer, against the measured 0.5), and the mean absolute error was 0.18 eV (20% of the mean size) in rev-vdW-DF2, 0.33 (37%) in r²SCAN+rVV10, 0.18 (21%) in optB88-vdW and 0.27 (30%) in RPBE. These are too few for a pass.", "A lower arrangement may exist. A fragment that is no step's reactant has seldom had such a start.", "Of 161 random states and tops on covered faces, a search twice as long from another seed found one lower by over 0.1 eV for 29 (18%), by 1.12 eV at most, and only a higher one for 25. It found one for 1 of the 2 that had none.", "In 14 random cases with no spin in the narrower cells, VASP's r²SCAN+rVV10 gave the saddles' heights over their two ends within 0.008 eV of this program's on average (1.0% of their mean size), and 0.04 eV at worst."], "search": "The learned potential PET-MAD relaxed 112 starts, and then 96 changes to the lowest. The starts brought the free molecule down onto the layer, and as that could bond its centre to the surface, 72 more were docked. Another learned potential relaxed the lowest again, with more starts. DFT relaxed 5 of the proposed structures.", "reaction": "Al(C2H5)3(g) → Al(C2H5)3*", "its_energy_eV": {"covered": {"rev-vdW-DF2": -1.46, "r²SCAN+rVV10": -1.47, "optB88-vdW": -1.59, "RPBE": -0.36, "range": "1.23 eV, 101% of their mean size (0.13 eV without RPBE)", "signs": "agree"}, "clean": {"rev-vdW-DF2": -1.43, "r²SCAN+rVV10": -1.47, "optB88-vdW": -1.49, "RPBE": -0.05}}, "rise_from_the_clean_face_eV": {"rev-vdW-DF2": -0.03, "r²SCAN+rVV10": -0.01, "optB88-vdW": -0.1, "RPBE": -0.31, "range": "0.30 eV, 267% of their mean size (0.09 eV without RPBE)", "signs": "too near zero to tell"}, "in_rev-vdW-DF2": {"bonded": "Al to 2 Al; C to 1 Al", "bonded_on_the_clean_face": "Al to 2 Al and 1 Sc; C to 1 Sc; H to 1 Sc", "bonds_to_the_slab_Å": {"Al1–Al(l)": [2.64, 2.91], "C9–Al(l)": [2.09]}, "own_bonds_Å": {"Al1–C2": 1.99, "C2–C5": 1.53, "Al1–C9": 2.44, "C9–C12": 1.54, "Al1–C16": 1.99, "C16–C19": 1.53}, "bader_charge_e": -0.33, "bader_charges_e": {"Al1": 1.95, "C2": -0.65, "C5": 0.03, "C9": -0.78, "C12": 0.03, "C16": -0.64, "C19": 0.03}, "work_function_eV": {"the_layer_alone": 4.2, "with_it": 4.0}, "structure_Å": "Al1 0.00 0.00 5.86; C2 -0.92 -1.54 6.72; H3 -1.98 -1.25 6.82; H4 -0.54 -1.60 7.76; C5 -0.82 -2.91 6.04; H6 0.23 -3.24 5.92; H7 -1.34 -3.70 6.61; H8 -1.27 -2.89 5.03; C9 2.25 -0.90 5.63; H10 2.65 -1.92 5.42; H11 1.62 -1.13 6.51; C12 3.40 0.03 6.06; H13 4.19 0.06 5.30; H14 3.86 -0.31 7.00; H15 3.06 1.06 6.22; C16 0.38 1.64 6.91; H17 -0.55 1.81 7.49; H18 1.15 1.40 7.67; C19 0.75 2.92 6.16; H20 -0.04 3.21 5.44; H21 0.91 3.78 6.83; H22 1.67 2.80 5.56; Al(l) -0.88 0.51 3.42; Al(l) 1.75 -0.64 3.61"}, "doubts": ["Some of these results are doubtful; see the notes after them."], "notes_on_the_results": {"doubts": ["Al(C2H5)3* moves distant atoms of the slab or the layer by up to 1.34 Å, so its energy may include a change of the face itself.", "In rev-vdW-DF2 1 of 5 starts of Al(C2H5)3* didn't stay as they were. The lowest of those became Al(C2H5)2* + C2H5*, 0.04 eV above the given state, which may be short-lived."]}, "run_times": ["a search for a fragment's layers with the learned potential PET-MAD (84 atoms): 1,716 s on 16 vCPUs (AMD EPYC).", "anneals by molecular dynamics, and relaxations with a learned potential, and not DFT (83 atoms): 96 s on one shared H100.", "relaxations with a learned potential, and not DFT, 2 runs (83 to 105 atoms): 1 to 46 s each on one shared H100.", "rev-vdW-DF2 relaxation of a slab in our DFT code, 10 runs (83 to 105 atoms): 54 to 696 s each on 16 vCPUs (AMD EPYC, Intel Xeon).", "rev-vdW-DF2 single point on a slab in our DFT code, with a search for lower electronic states, 4 runs (83 to 105 atoms): 43 to 574 s each on 16 vCPUs (AMD EPYC, Intel Xeon).", "a search for a fragment's poses with the learned potential PET-MAD (105 atoms): 2,314 s on 16 vCPUs (AMD EPYC).", "r²SCAN+rVV10 single point on a slab in our DFT code, with a search for lower electronic states, 2 runs (83 to 105 atoms): 122 to 139 s each on 16 vCPUs (AMD EPYC, Intel Xeon).", "optB88-vdW single point on a slab in our DFT code, with a search for lower electronic states, 2 runs (83 to 105 atoms): 40 to 75 s each on 16 vCPUs (AMD EPYC).", "RPBE single point on a slab in our DFT code, with a search for lower electronic states, 2 runs (83 to 105 atoms): 32 to 91 s each on 16 vCPUs (AMD EPYC, Intel Xeon).", "rev-vdW-DF2 force constants of an adsorbate by finite differences in our DFT code, 4 runs (105 atoms): 309 to 1,802 s each on 16 vCPUs (AMD EPYC, Intel Xeon)."]}